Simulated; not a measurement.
{"material": "IrSi on ZnS(110)", "family": "semiconductors under one contact", "design": {"semiconductor": "ZnS", "face": "(110)", "contact": "IrSi"}, "name": "IrSi on ZnS(110)", "semiconductor": "ZnS", "semiconductor_face": "(110)", "contact": "IrSi", "contact_structure": "MnP type", "contact_space_group": "Pnma", "spin": "none, so any magnetic order is left out", "terminating_element": null, "segregated_element": null, "method": "Periodic cells of alternating semiconductor and contact, each with two interfaces and its own orientation of the contact, which takes the strain. The learned potential PET-MAD chose each cell's endings and arrangement. Our DFT code then relaxed all but the semiconductor's middle in r²SCAN (PAW, 480 eV). A barrier joins r²SCAN's Fermi level to the bulk's HSE06 band edges through the electrostatic potential in that middle, with spin–orbit coupling in the valence edge. It and the interface energy are means of the cell's two interfaces. The interface energy is against the bulk semiconductor and the strained contact, whose strain energy is the learned potential's, at the chemical potentials given, which are in the middle of any range that is left free, and against the pure element for any added atoms. That with no reservoir has each cell at the potentials that favour it least, of those that the two crystals allow. A relaxation has settled once its forces are under 0.12 eV/Å and the next step promises under 0.03 eV, or once they are under 0.35 eV/Å and two steps have gained under 0.03 eV.", "check_against_measurements": {"summary": "The calculated electron barriers were compared with 84 published values, for cleanly laid metals and a few silicides on 16 semiconductors, and their difference between two semiconductors under one contact was 0.42 eV off (root mean square), or 0.38 eV without two partly finished cases. Diamond, SiC, GaN and ZnO were then set aside, as their barriers had been 0.6 to 1.2 eV off in separate checks of changing the contact, and on the other eleven it was 0.30 eV off, against 0.58 eV for predicting none, with barriers that were 0.16 eV too low on average, and nearly 0.4 eV on ZnS, ZnTe and CdTe. The difference between two contacts on one III–V crystal was worse than predicting none, and so was that between two nitrides or other such compounds on Si or Ge. On Ge, counting a later comparison, six of the seven contacts that were calculated under 0.35 eV measure 0.49 to 0.60. The ordered alloys, InAs, GaSb, AlSb, AlP, BP, BAs, BeTe, CdSe, the polar faces of CdS, compound contacts on any of these but Si and Ge, hole barriers, interface energies and the effect of changing the face are unchecked.", "properties": {"electron barrier": {"bar": "missed, with an error in a change of 0.42 eV, against a bar of 0.40 and 1.50 for predicting no change, once two partly finished cases are counted", "least_change_taken_as_resolved": "0.45 eV"}}, "failed": {"a barrier's change between two contacts on one III–V crystal": "an error in a change of 0.22 eV, against a bar of 0.40 and 0.17 for predicting no change", "a barrier's change between two nitrides or other such compounds on Si or Ge": "an error in a change of 0.36 eV, against a bar of 0.40 and 0.26 for predicting no change"}}, "notes": ["every interface is clean and at 0 K; the search lets the outer 3 to 4 Å of each crystal mix, which for a reactive metal can take up most or all of the contact, as that may be only 11 Å thick", "the search is short and can miss the lowest arrangement, and the barriers have no image lowering or band bending", "the k-mesh is shifted to leave out the zone's centre, so states at a band's very edge aren't sampled; a negative barrier means that the Fermi level lies in the band, and its size is rough", "VASP supplied the band edges' small steps from the k-mesh to the true extrema, and the spin–orbit shift"], "caution": "Some of these results are doubtful; see the notes after them.", "electron_barrier_eV": 1.66, "hole_barrier_eV": 1.7, "hse06_band_gap_eV": 3.36, "interface_energy_J_per_m2": 1.82, "interface_energy_with_no_reservoir_J_per_m2": 2.23, "values_are": "means over the cells", "cells_without_a_result": 0, "barrier_standard_error_eV": 0.09, "barrier_standard_error_is": "from these cells' scatter", "chemical_potentials_against_the_elements_eV": {"Zn": -0.98, "S": -0.98, "Ir": -0.73, "Si": -0.73}, "cells": [{"contact_face": "(001)", "contact_strains_percent": [-2.4, -2.8], "area_angstrom2": 102.6, "formula": "Ir60S65Si60Zn65", "electron_barrier_eV": 1.55, "hole_barrier_eV": 1.81, "interface_energy_J_per_m2": 1.75, "k_mesh": [6, 2, 1], "largest_force_eV_per_angstrom": 0.067, "relaxation_settled": true, "thickest_mixed_layer_angstrom": 0.0, "contact_atoms": 120, "contact_atoms_over_3.6_angstrom_from_the_semiconductors": 86, "structure_from_the_learned_potential": {"lattice_angstrom": [[0.0, 5.388, 0.0], [-19.049, 0.0, 0.0], [2.487, 2.689, 41.462]], "species": ["Si", "Si", "Si", "Si", "Si", "Si", "Si", "Si", "Si", "Si", "Si", "Si", "Ir", "Ir", "Ir", "Ir", "Ir", "Ir", "Ir", "Ir", "Ir", "Ir", "Ir", "Ir", "Si", "Si", "Si", "Si", "Si", "Si", "Zn", "Zn", "Zn", "Zn", "Zn", "S", "S", "S", "S", "S", "S", "S", "S", "S", "S", "Zn", "Zn", "Zn", "Zn", "Zn", "Zn", "Zn", "Zn", "Zn", "Zn", "S", "S", "S", "S", "S", "S", "S", "S", "S", "S", "Zn", "Zn", "Zn", "Zn", "Zn", "S", "S", "S", "S", "S", "Zn", "Zn", "Zn", "Zn", "Zn", "S", "S", "S", "S", "S", "Zn", "Zn", "Zn", "Zn", "Zn", "S", "S", "S", "S", "S", "Zn", "Zn", "Zn", "Zn", "Zn", "S", "S", "S", "S", "S", "Zn", "Zn", "Zn", "Zn", "Zn", "S", "S", "S", "S", "S", "Zn", "Zn", "Zn", "Zn", "Zn", "S", "S", "S", "S", "S", "Zn", "Zn", "Zn", "Zn", "Zn", "S", "S", "S", "S", "S", "Zn", "Zn", "Zn", "Zn", "Zn", "Zn", "Zn", "Zn", "Zn", "Zn", "S", "S", "S", "S", "S", "S", "S", "S", "S", "S", "Zn", "Zn", "Zn", "Zn", "Zn", "Si", "Si", "Si", "Si", "Si", "Si", "Ir", "Ir", "Ir", "Ir", "Ir", "Ir", "Ir", "Ir", "Ir", "Ir", "Ir", "Ir", "Si", "Si", "Si", "Si", "Si", "Si", "Si", "Si", "Si", "Si", "Si", "Si", "Ir", "Ir", "Ir", "Ir", "Ir", "Ir", "Ir", "Ir", "Ir", "Ir", "Ir", "Ir", "Si", "Si", "Si", "Si", "Si", "Si", "Si", "Si", "Si", "Si", "Si", "Si", "Ir", "Ir", "Ir", "Ir", "Ir", "Ir", "Ir", "Ir", "Ir", "Ir", "Ir", "Ir", "Si", "Si", "Si", "Si", "Si", "Si", "Si", "Si", "Si", "Si", "Si", "Si", "Ir", "Ir", "Ir", "Ir", "Ir", "Ir", "Ir", "Ir", "Ir", "Ir", "Ir", "Ir"], "cartesian_positions_angstrom": [[-3.683, 5.494, -16.506], [-6.767, 5.432, -16.365], [-0.669, 5.435, -16.335], [-10.03, 5.44, -16.207], [-13.441, 5.433, -16.136], [-16.68, 5.438, -16.174], [-5.27, 2.1, -15.778], [-2.13, 2.112, -15.784], [-8.271, 2.076, -15.468], [-18.266, 2.089, -15.53], [-11.684, 2.197, -15.036], [-15.149, 2.094, -15.333], [-3.681, 3.769, -14.927], [-6.607, 3.754, -14.7], [-13.579, 3.74, -14.46], [-9.787, 3.741, -14.531], [-16.83, 3.752, -14.547], [-0.791, 3.76, -14.686], [-3.693, 1.115, -14.328], [-13.549, 1.032, -13.915], [-16.844, 1.035, -13.877], [-0.843, 1.026, -13.994], [-6.574, 1.023, -14.014], [-9.784, 1.028, -13.959], [-15.194, 4.866, -13.063], [-5.026, 4.788, -13.214], [-2.403, 4.795, -13.193], [-11.66, 4.862, -13.381], [-18.376, 4.814, -13.035], [-8.17, 4.846, -13.132], [-13.387, 2.536, -11.834], [-16.9, 2.347, -11.735], [-1.149, 2.08, -11.79], [-9.78, 2.522, -11.877], [-6.439, 2.124, -11.826], [-3.722, 4.127, -11.476], [-15.208, 3.919, -11.115], [-11.561, 3.986, -11.324], [-7.865, 3.922, -11.183], [-18.773, 3.891, -11.125], [-1.831, 1.372, -9.616], [-5.766, 1.377, -9.644], [-13.336, 1.376, -9.606], [-17.09, 1.339, -9.502], [-9.59, 1.374, -9.625], [-3.802, 0.129, -9.556], [-15.19, 5.434, -9.344], [-18.973, 5.425, -9.351], [-7.704, 5.453, -9.406], [-11.465, 5.419, -9.475], [-13.318, 2.671, -7.672], [-17.12, 2.695, -7.619], [-1.908, 2.714, -7.674], [-5.73, 2.714, -7.697], [-9.553, 2.677, -7.691], [-3.816, 4.074, -7.703], [-15.217, 4.02, -7.532], [-19.044, 4.022, -7.541], [-7.637, 4.038, -7.588], [-11.434, 4.042, -7.61], [-13.321, 1.356, -5.724], [-9.525, 1.362, -5.736], [-5.708, 1.368, -5.76], [-1.925, 1.363, -5.751], [-17.143, 1.348, -5.706], [-11.424, 0.0, -5.713], [-7.623, 0.018, -5.703], [-3.819, -0.011, -5.738], [-0.007, 0.027, -5.681], [-15.222, 0.019, -5.681], [-11.43, 4.041, -3.81], [-7.62, 4.041, -3.81], [-3.81, 4.041, -3.81], [0.0, 4.041, -3.81], [-15.24, 4.041, -3.81], [-9.525, 2.694, -3.81], [-5.715, 2.694, -3.81], [-1.905, 2.694, -3.81], [-17.144, 2.694, -3.81], [-13.335, 2.694, -3.81], [-9.525, 1.347, -1.905], [-5.715, 1.347, -1.905], [-1.905, 1.347, -1.905], [-17.144, 1.347, -1.905], [-13.335, 1.347, -1.905], [-7.62, 0.0, -1.905], [-3.81, 0.0, -1.905], [0.0, 0.0, -1.905], [-15.24, 0.0, -1.905], [-11.43, 0.0, -1.905], [-7.62, 4.041, 0.0], [-3.81, 4.041, 0.0], [0.0, 4.041, 0.0], [-15.24, 4.041, 0.0], [-11.43, 4.041, 0.0], [-5.715, 2.694, 0.0], [-1.905, 2.694, 0.0], [-17.144, 2.694, 0.0], [-13.335, 2.694, 0.0], [-9.525, 2.694, 0.0], [-5.715, 1.347, 1.905], [-1.905, 1.347, 1.905], [-17.144, 1.347, 1.905], [-13.335, 1.347, 1.905], [-9.525, 1.347, 1.905], [-3.81, 0.0, 1.905], [0.0, 0.0, 1.905], [-15.24, 0.0, 1.905], [-11.43, 0.0, 1.905], [-7.62, 0.0, 1.905], [-3.81, 4.041, 3.81], [0.0, 4.041, 3.81], [-15.24, 4.041, 3.81], [-11.43, 4.041, 3.81], [-7.62, 4.041, 3.81], [-1.905, 2.694, 3.81], [-17.144, 2.694, 3.81], [-13.335, 2.694, 3.81], [-9.525, 2.694, 3.81], [-5.715, 2.694, 3.81], [-1.905, 1.362, 5.737], [-17.158, 1.354, 5.722], [-13.335, 1.344, 5.702], [-9.502, 1.361, 5.749], [-5.721, 1.366, 5.759], [-0.006, -0.0, 5.714], [-15.256, 0.018, 5.682], [-11.419, 0.025, 5.683], [-7.608, -0.014, 5.741], [-3.805, 0.017, 5.704], [-19.045, 4.039, 7.609], [-3.793, 4.037, 7.589], [-11.434, 4.015, 7.539], [-15.262, 4.014, 7.53], [-7.614, 4.072, 7.706], [-1.879, 2.677, 7.692], [-5.7, 2.712, 7.698], [-9.521, 2.708, 7.673], [-13.36, 2.691, 7.613], [-17.163, 2.668, 7.67], [-3.723, 5.456, 9.407], [-19.008, 5.416, 9.474], [-11.499, 5.41, 9.353], [-15.286, 5.422, 9.345], [-7.622, 0.125, 9.561], [-1.834, 1.371, 9.626], [-13.383, 1.326, 9.491], [-17.137, 1.37, 9.603], [-9.598, 1.366, 9.616], [-5.662, 1.377, 9.647], [-3.559, 3.919, 11.178], [-11.712, 3.877, 11.124], [-18.91, 3.982, 11.322], [-15.262, 3.906, 11.114], [-7.702, 4.122, 11.48], [-1.645, 2.52, 11.868], [-4.996, 2.132, 11.831], [-10.285, 2.066, 11.787], [-13.582, 2.31, 11.712], [-17.089, 2.522, 11.826], [-3.249, 4.839, 13.128], [-12.094, 4.802, 13.036], [-9.019, 4.789, 13.197], [-6.398, 4.782, 13.219], [-18.801, 4.857, 13.376], [-15.266, 4.853, 13.061], [-4.849, 1.016, 14.008], [-10.585, 1.023, 13.994], [-1.635, 1.025, 13.95], [-13.627, 1.032, 13.871], [-16.916, 1.025, 13.907], [-7.732, 1.11, 14.331], [-10.634, 3.754, 14.69], [-4.81, 3.748, 14.7], [-13.64, 3.749, 14.56], [-1.63, 3.738, 14.525], [-16.887, 3.734, 14.461], [-7.743, 3.762, 14.932], [-15.313, 2.088, 15.332], [-18.779, 2.196, 15.02], [-12.203, 2.082, 15.532], [-3.142, 2.069, 15.46], [-6.146, 2.094, 15.775], [-9.29, 2.105, 15.788], [-13.794, 5.438, 16.177], [-1.379, 5.441, 16.199], [-17.03, 5.433, 16.13], [-10.756, 5.43, 16.339], [-4.648, 5.425, 16.364], [-7.738, 5.49, 16.508], [-15.35, 3.744, 17.135], [-18.705, 3.707, 17.003], [-3.036, 3.743, 17.223], [-6.242, 3.774, 17.48], [-9.298, 3.776, 17.509], [-12.269, 3.751, 17.332], [-15.398, 1.054, 17.625], [-18.69, 1.018, 17.487], [-2.977, 1.052, 17.713], [-6.177, 1.073, 17.983], [-9.327, 1.072, 18.01], [-12.33, 1.06, 17.834], [-17.084, 2.747, 18.449], [-1.264, 2.764, 18.467], [-4.523, 2.788, 18.773], [-7.734, 2.756, 19.004], [-10.855, 2.746, 18.978], [-13.922, 2.746, 18.734], [-15.488, 4.755, 19.346], [-18.666, 4.764, 19.228], [-2.871, 4.754, 19.452], [-6.154, 4.743, 19.731], [-9.315, 4.751, 19.761], [-12.383, 4.769, 19.582], [-17.043, 1.073, 20.224], [-1.182, 1.07, 20.209], [-4.512, 1.073, 20.456], [-7.79, 1.067, 20.68], [-10.893, 1.066, 20.666], [-13.962, 1.064, 20.451], [-17.102, 3.762, 20.793], [-1.145, 3.759, 20.78], [-4.412, 3.766, 20.994], [-7.751, 3.765, 21.251], [-10.943, 3.765, 21.242], [-14.03, 3.758, 21.011], [-15.602, 2.076, 21.883], [-18.667, 2.057, 21.704], [-2.773, 2.05, 21.728], [-6.052, 2.062, 21.996], [-9.315, 2.073, 22.228], [-12.498, 2.063, 22.116], [-17.129, 5.44, 22.485], [-1.198, 5.448, 22.453], [-4.402, 5.48, 22.674], [-7.661, 5.463, 22.99], [-10.903, 5.442, 23.012], [-14.065, 5.439, 22.73], [-15.662, 3.755, 23.629], [-18.662, 3.765, 23.456], [-2.754, 3.765, 23.477], [-5.946, 3.747, 23.738], [-9.288, 3.712, 23.981], [-12.592, 3.75, 23.838], [-15.722, 1.059, 24.133], [-18.692, 1.081, 23.953], [-2.69, 1.081, 23.979], [-5.882, 1.052, 24.23], [-9.279, 1.013, 24.446], [-12.641, 1.054, 24.328]]}, "structure_relaxed_in_r2scan": {"lattice_angstrom": [[0.0, 5.388, 0.0], [-19.049, 0.0, 0.0], [2.479, 2.7, 41.414]], "species": ["Si", "Si", "Si", "Si", "Si", "Si", "Si", "Si", "Si", "Si", "Si", "Si", "Ir", "Ir", "Ir", "Ir", "Ir", "Ir", "Ir", "Ir", "Ir", "Ir", "Ir", "Ir", "Si", "Si", "Si", "Si", "Si", "Si", "Zn", "Zn", "Zn", "Zn", "Zn", "S", "S", "S", "S", "S", "S", "S", "S", "S", "S", "Zn", "Zn", "Zn", "Zn", "Zn", "Zn", "Zn", "Zn", "Zn", "Zn", "S", "S", "S", "S", "S", "S", "S", "S", "S", "S", "Zn", "Zn", "Zn", "Zn", "Zn", "S", "S", "S", "S", "S", "Zn", "Zn", "Zn", "Zn", "Zn", "S", "S", "S", "S", "S", "Zn", "Zn", "Zn", "Zn", "Zn", "S", "S", "S", "S", "S", "Zn", "Zn", "Zn", "Zn", "Zn", "S", "S", "S", "S", "S", "Zn", "Zn", "Zn", "Zn", "Zn", "S", "S", "S", "S", "S", "Zn", "Zn", "Zn", "Zn", "Zn", "S", "S", "S", "S", "S", "Zn", "Zn", "Zn", "Zn", "Zn", "S", "S", "S", "S", "S", "Zn", "Zn", "Zn", "Zn", "Zn", "Zn", "Zn", "Zn", "Zn", "Zn", "S", "S", "S", "S", "S", "S", "S", "S", "S", "S", "Zn", "Zn", "Zn", "Zn", "Zn", "Si", "Si", "Si", "Si", "Si", "Si", "Ir", "Ir", "Ir", "Ir", "Ir", "Ir", "Ir", "Ir", "Ir", "Ir", "Ir", "Ir", "Si", "Si", "Si", "Si", "Si", "Si", "Si", "Si", "Si", "Si", "Si", "Si", "Ir", "Ir", "Ir", "Ir", "Ir", "Ir", "Ir", "Ir", "Ir", "Ir", "Ir", "Ir", "Si", "Si", "Si", "Si", "Si", "Si", "Si", "Si", "Si", "Si", "Si", "Si", "Ir", "Ir", "Ir", "Ir", "Ir", "Ir", "Ir", "Ir", "Ir", "Ir", "Ir", "Ir", "Si", "Si", "Si", "Si", "Si", "Si", "Si", "Si", "Si", "Si", "Si", "Si", "Ir", "Ir", "Ir", "Ir", "Ir", "Ir", "Ir", "Ir", "Ir", "Ir", "Ir", "Ir"], "cartesian_positions_angstrom": [[-3.656, 5.478, -16.477], [-6.765, 5.43, -16.426], [-0.641, 5.417, -16.275], [-10.045, 5.407, -16.216], [-13.476, 5.42, -16.083], [-16.684, 5.435, -16.123], [-5.283, 2.07, -15.79], [-2.119, 2.091, -15.742], [-8.252, 2.016, -15.497], [-18.266, 2.042, -15.499], [-11.683, 2.09, -15.043], [-15.18, 2.041, -15.298], [-3.691, 3.732, -14.91], [-6.614, 3.734, -14.728], [-13.608, 3.686, -14.425], [-9.758, 3.695, -14.552], [-16.847, 3.723, -14.513], [-0.775, 3.73, -14.604], [-3.708, 1.095, -14.288], [-13.546, 1.008, -13.87], [-16.848, 1.025, -13.823], [-0.855, 1.019, -13.958], [-6.56, 1.016, -14.017], [-9.776, 1.012, -13.96], [-15.216, 4.841, -13.052], [-5.058, 4.771, -13.223], [-2.404, 4.782, -13.187], [-11.648, 4.768, -13.449], [-18.372, 4.819, -12.983], [-8.146, 4.82, -13.172], [-13.382, 2.589, -11.82], [-16.904, 2.302, -11.67], [-1.223, 2.116, -11.771], [-9.75, 2.546, -11.888], [-6.356, 2.115, -11.82], [-3.744, 4.105, -11.467], [-15.217, 3.926, -11.099], [-11.537, 4.02, -11.346], [-7.831, 3.925, -11.213], [-18.781, 3.882, -11.089], [-1.847, 1.376, -9.593], [-5.76, 1.382, -9.624], [-13.331, 1.401, -9.631], [-17.094, 1.347, -9.46], [-9.584, 1.396, -9.658], [-3.806, 0.116, -9.554], [-15.187, 5.455, -9.35], [-18.985, 5.436, -9.341], [-7.702, 5.461, -9.436], [-11.46, 5.447, -9.496], [-13.313, 2.691, -7.683], [-17.118, 2.721, -7.595], [-1.913, 2.72, -7.659], [-5.73, 2.725, -7.686], [-9.55, 2.693, -7.708], [-3.817, 4.077, -7.686], [-15.209, 4.037, -7.533], [-19.048, 4.03, -7.529], [-7.641, 4.052, -7.603], [-11.431, 4.062, -7.628], [-13.316, 1.366, -5.735], [-9.526, 1.37, -5.75], [-5.715, 1.37, -5.755], [-1.927, 1.364, -5.74], [-17.14, 1.35, -5.7], [-11.422, 0.004, -5.714], [-7.627, 0.021, -5.704], [-3.824, -0.005, -5.731], [-0.01, 0.036, -5.673], [-15.217, 0.029, -5.675], [-11.43, 4.041, -3.81], [-7.62, 4.041, -3.81], [-3.81, 4.041, -3.81], [0.0, 4.041, -3.81], [-15.24, 4.041, -3.81], [-9.525, 2.694, -3.81], [-5.715, 2.694, -3.81], [-1.905, 2.694, -3.81], [-17.144, 2.694, -3.81], [-13.335, 2.694, -3.81], [-9.525, 1.347, -1.905], [-5.715, 1.347, -1.905], [-1.905, 1.347, -1.905], [-17.144, 1.347, -1.905], [-13.335, 1.347, -1.905], [-7.62, 0.0, -1.905], [-3.81, 0.0, -1.905], [0.0, 0.0, -1.905], [-15.24, 0.0, -1.905], [-11.43, 0.0, -1.905], [-7.62, 4.041, 0.0], [-3.81, 4.041, 0.0], [0.0, 4.041, 0.0], [-15.24, 4.041, 0.0], [-11.43, 4.041, 0.0], [-5.715, 2.694, 0.0], [-1.905, 2.694, 0.0], [-17.144, 2.694, 0.0], [-13.335, 2.694, 0.0], [-9.525, 2.694, 0.0], [-5.715, 1.347, 1.905], [-1.905, 1.347, 1.905], [-17.144, 1.347, 1.905], [-13.335, 1.347, 1.905], [-9.525, 1.347, 1.905], [-3.81, 0.0, 1.905], [0.0, 0.0, 1.905], [-15.24, 0.0, 1.905], [-11.43, 0.0, 1.905], [-7.62, 0.0, 1.905], [-3.81, 4.041, 3.81], [0.0, 4.041, 3.81], [-15.24, 4.041, 3.81], [-11.43, 4.041, 3.81], [-7.62, 4.041, 3.81], [-1.905, 2.694, 3.81], [-17.144, 2.694, 3.81], [-13.335, 2.694, 3.81], [-9.525, 2.694, 3.81], [-5.715, 2.694, 3.81], [-1.901, 1.369, 5.75], [-17.161, 1.364, 5.735], [-13.336, 1.348, 5.7], [-9.5, 1.362, 5.741], [-5.713, 1.369, 5.756], [-0.006, 0.003, 5.715], [-15.259, 0.027, 5.677], [-11.417, 0.034, 5.675], [-7.604, -0.007, 5.734], [-3.801, 0.019, 5.706], [-19.044, 4.06, 7.63], [-3.784, 4.05, 7.606], [-11.426, 4.027, 7.531], [-15.265, 4.035, 7.535], [-7.608, 4.074, 7.69], [-1.876, 2.691, 7.709], [-5.695, 2.722, 7.688], [-9.512, 2.716, 7.662], [-13.356, 2.718, 7.597], [-17.162, 2.688, 7.684], [-3.721, 5.458, 9.44], [-19.012, 5.444, 9.498], [-11.488, 5.43, 9.346], [-15.285, 5.451, 9.353], [-7.617, 0.112, 9.56], [-1.839, 1.394, 9.66], [-13.378, 1.344, 9.463], [-17.14, 1.398, 9.632], [-9.576, 1.371, 9.596], [-5.663, 1.379, 9.629], [-3.591, 3.924, 11.22], [-11.688, 3.879, 11.097], [-18.932, 4.018, 11.35], [-15.251, 3.923, 11.104], [-7.677, 4.103, 11.478], [-1.671, 2.545, 11.891], [-5.067, 2.112, 11.824], [-10.198, 2.109, 11.776], [-13.565, 2.295, 11.673], [-17.088, 2.585, 11.823], [-3.273, 4.82, 13.179], [-12.095, 4.817, 12.992], [-9.015, 4.782, 13.198], [-6.362, 4.771, 13.233], [-18.817, 4.767, 13.453], [-15.251, 4.84, 13.056], [-4.859, 1.018, 14.024], [-10.564, 1.019, 13.967], [-1.64, 1.014, 13.966], [-13.62, 1.025, 13.83], [-16.92, 1.008, 13.874], [-7.71, 1.096, 14.298], [-10.645, 3.73, 14.615], [-4.803, 3.735, 14.739], [-13.622, 3.724, 14.522], [-1.658, 3.697, 14.556], [-16.858, 3.686, 14.433], [-7.727, 3.733, 14.921], [-15.287, 2.042, 15.307], [-18.782, 2.092, 15.049], [-12.203, 2.043, 15.508], [-3.165, 2.017, 15.503], [-6.134, 2.071, 15.799], [-9.3, 2.092, 15.753], [-13.784, 5.437, 16.132], [-1.368, 5.41, 16.221], [-16.991, 5.422, 16.089], [-10.778, 5.419, 16.286], [-4.649, 5.432, 16.437], [-7.762, 5.481, 16.489], [-15.339, 3.745, 17.075], [-18.634, 3.706, 16.935], [-3.022, 3.736, 17.219], [-6.284, 3.781, 17.485], [-9.32, 3.78, 17.481], [-12.272, 3.752, 17.293], [-15.366, 1.055, 17.595], [-18.642, 1.012, 17.437], [-2.929, 1.048, 17.731], [-6.262, 1.078, 17.994], [-9.374, 1.075, 17.967], [-12.332, 1.061, 17.809], [-17.053, 2.73, 18.438], [-1.23, 2.762, 18.439], [-4.533, 2.787, 18.768], [-7.767, 2.751, 19.018], [-10.877, 2.741, 18.972], [-13.924, 2.739, 18.717], [-15.476, 4.742, 19.295], [-18.632, 4.748, 19.188], [-2.855, 4.731, 19.452], [-6.178, 4.734, 19.745], [-9.356, 4.74, 19.743], [-12.401, 4.756, 19.543], [-16.989, 1.055, 20.201], [-1.128, 1.053, 20.176], [-4.517, 1.064, 20.424], [-7.85, 1.051, 20.682], [-10.925, 1.051, 20.664], [-13.947, 1.057, 20.445], [-17.063, 3.746, 20.76], [-1.085, 3.745, 20.741], [-4.414, 3.758, 20.996], [-7.807, 3.748, 21.247], [-11.0, 3.749, 21.224], [-14.043, 3.751, 20.979], [-15.588, 2.063, 21.882], [-18.631, 2.048, 21.683], [-2.756, 2.042, 21.679], [-6.078, 2.039, 21.966], [-9.354, 2.056, 22.233], [-12.513, 2.048, 22.128], [-17.111, 5.436, 22.452], [-1.171, 5.446, 22.405], [-4.401, 5.482, 22.651], [-7.704, 5.457, 22.984], [-10.935, 5.426, 22.987], [-14.066, 5.435, 22.707], [-15.658, 3.758, 23.615], [-18.616, 3.772, 23.457], [-2.674, 3.775, 23.429], [-6.002, 3.745, 23.688], [-9.343, 3.709, 23.986], [-12.623, 3.752, 23.828], [-15.717, 1.062, 24.131], [-18.669, 1.09, 23.944], [-2.653, 1.09, 23.938], [-5.909, 1.046, 24.201], [-9.351, 1.015, 24.486], [-12.651, 1.054, 24.348]]}}, {"contact_face": "(100)", "contact_strains_percent": [3.7, -2.9], "area_angstrom2": 102.6, "formula": "Ir51S76Si59Zn74", "electron_barrier_eV": 1.55, "hole_barrier_eV": 1.81, "interface_energy_J_per_m2": 1.85, "rough_electron_barriers_at_the_semiconductors_upper_and_lower_faces_from_the_field_in_its_middle_eV": [1.7, 1.4], "k_mesh": [4, 2, 1], "largest_force_eV_per_angstrom": 0.083, "relaxation_settled": true, "thickest_mixed_layer_angstrom": 0.0, "contact_atoms": 110, "contact_atoms_over_3.6_angstrom_from_the_semiconductors": 85, "structure_from_the_learned_potential": {"lattice_angstrom": [[-7.62, 5.388, 0.0], [-3.81, -10.776, 0.0], [-0.577, -5.927, 44.539]], "species": ["Si", "Si", "Si", "Si", "Si", "Ir", "Ir", "Ir", "Ir", "Ir", "Ir", "Ir", "Ir", "Ir", "Ir", "Si", "Si", "Si", "Si", "Si", "Si", "Si", "Si", "Si", "Si", "Ir", "Zn", "S", "S", "S", "Zn", "S", "Zn", "Zn", "S", "S", "Zn", "S", "Zn", "Zn", "Zn", "S", "Zn", "S", "S", "S", "S", "S", "Zn", "Zn", "S", "S", "Zn", "Zn", "Zn", "Zn", "Zn", "Zn", "Zn", "Zn", "S", "S", "S", "S", "S", "S", "S", "S", "S", "S", "Zn", "Zn", "Zn", "Zn", "Zn", "S", "S", "S", "S", "S", "Zn", "Zn", "Zn", "Zn", "Zn", "S", "S", "S", "S", "S", "Zn", "Zn", "Zn", "Zn", "Zn", "S", "S", "S", "S", "S", "Zn", "Zn", "Zn", "Zn", "Zn", "S", "S", "S", "S", "S", "Zn", "Zn", "Zn", "Zn", "Zn", "S", "S", "S", "S", "S", "Zn", "Zn", "Zn", "Zn", "Zn", "S", "S", "S", "S", "S", "Zn", "Zn", "Zn", "Zn", "Zn", "S", "S", "S", "S", "S", "Zn", "Zn", "Zn", "Zn", "Zn", "Zn", "Zn", "Zn", "Zn", "S", "S", "S", "Zn", "S", "S", "S", "S", "Zn", "Zn", "S", "S", "Zn", "Zn", "Zn", "S", "S", "Zn", "S", "Zn", "Zn", "S", "S", "S", "Zn", "S", "Zn", "Si", "Si", "Si", "Si", "Si", "Si", "Si", "Si", "Si", "Ir", "Ir", "Ir", "Ir", "Ir", "Ir", "Ir", "Ir", "Ir", "Ir", "Si", "Si", "Si", "Si", "Si", "Si", "Si", "Si", "Si", "Si", "Ir", "Ir", "Ir", "Ir", "Ir", "Ir", "Ir", "Ir", "Ir", "Ir", "Si", "Si", "Si", "Si", "Si", "Si", "Si", "Si", "Si", "Si", "Ir", "Ir", "Ir", "Ir", "Ir", "Ir", "Ir", "Ir", "Ir", "Ir", "Si", "Si", "Si", "Si", "Si", "Si", "Si", "Si", "Si", "Si", "Ir", "Ir", "Ir", "Ir", "Ir", "Ir", "Ir", "Ir", "Ir", "Ir", "Si", "Si", "Si", "Si", "Si"], "cartesian_positions_angstrom": [[-6.256, 2.1, -17.764], [-4.825, -4.419, -17.739], [-10.881, -5.49, -17.679], [-5.69, -1.1, -17.62], [-4.064, -7.647, -17.671], [-2.661, -3.94, -16.754], [-6.605, -3.116, -16.718], [-4.962, -9.629, -16.691], [-4.074, 2.39, -16.716], [-9.397, -1.904, -16.752], [-7.476, 0.356, -16.705], [-5.837, -6.312, -16.652], [-8.042, 3.305, -16.625], [-8.718, -4.95, -16.63], [-3.511, -0.65, -16.266], [-4.445, -2.725, -15.765], [-5.763, 3.853, -15.754], [-3.549, -5.956, -15.754], [-10.48, -3.696, -15.692], [-5.339, 0.737, -15.658], [-7.684, -1.569, -15.209], [-8.703, 1.618, -15.104], [-1.381, -0.531, -15.047], [-6.715, -4.768, -15.005], [-6.977, -7.446, -14.784], [-8.424, -5.834, -13.901], [-3.523, -0.124, -13.643], [-5.159, -3.764, -13.604], [-5.984, -8.843, -13.434], [-10.002, -3.996, -13.41], [-3.557, -5.511, -13.423], [-5.619, 1.013, -13.371], [-7.366, -0.507, -13.15], [-0.141, -0.255, -13.114], [-9.126, 1.164, -13.049], [-7.797, -6.495, -11.621], [-5.624, 2.636, -11.531], [-3.672, -1.332, -11.554], [-5.554, -2.737, -11.474], [-9.647, -2.706, -11.444], [-5.859, -7.828, -11.416], [-3.831, -6.643, -11.418], [-1.837, -2.681, -11.266], [-7.546, 3.952, -11.222], [-7.582, -1.614, -11.204], [-1.927, 1.434, -9.605], [-5.681, 1.312, -9.601], [-5.682, -4.069, -9.569], [-3.761, -0.009, -9.599], [-7.687, -5.299, -9.599], [-9.592, -3.989, -9.508], [-1.865, -4.098, -9.455], [-7.573, -0.055, -9.47], [-3.788, -5.398, -9.467], [-0.033, 0.058, -9.432], [-5.708, 2.692, -7.674], [-5.695, -2.709, -7.646], [-5.742, -8.071, -7.636], [-9.525, -2.671, -7.582], [-1.896, -2.696, -7.582], [-7.635, -6.699, -7.702], [-3.794, -1.341, -7.67], [-7.622, 4.044, -7.588], [-3.823, -6.742, -7.586], [-7.597, -1.362, -7.561], [-5.717, -4.042, -5.73], [-5.701, 1.364, -5.747], [-1.905, -4.049, -5.7], [-5.727, -9.422, -5.736], [-9.521, -4.049, -5.711], [-3.812, -0.012, -5.725], [-7.619, -5.404, -5.728], [-0.005, 0.011, -5.687], [-3.817, -5.383, -5.69], [-7.602, 0.015, -5.684], [-3.81, -1.347, -3.81], [-7.62, -6.735, -3.81], [-7.62, 4.041, -3.81], [-3.81, -6.735, -3.81], [-7.62, -1.347, -3.81], [-5.715, -8.082, -3.81], [-5.715, -2.694, -3.81], [-9.525, -2.694, -3.81], [-1.905, -2.694, -3.81], [-5.715, 2.694, -3.81], [-5.715, -9.429, -1.905], [-5.715, -4.041, -1.905], [-9.525, -4.041, -1.905], [-1.905, -4.041, -1.905], [-5.715, 1.347, -1.905], [-3.81, -5.388, -1.905], [-3.81, 0.0, -1.905], [-7.62, 0.0, -1.905], [-3.81, -10.776, -1.905], [-7.62, -5.388, -1.905], [-3.81, -6.735, 0.0], [-3.81, -1.347, 0.0], [-7.62, -1.347, 0.0], [-7.62, 4.041, 0.0], [-7.62, -6.735, 0.0], [-1.905, -2.694, 0.0], [-5.715, -8.082, 0.0], [-5.715, 2.694, 0.0], [-9.525, -2.694, 0.0], [-5.715, -2.694, 0.0], [-1.905, -4.041, 1.905], [-5.715, -9.429, 1.905], [-5.715, 1.347, 1.905], [-9.525, -4.041, 1.905], [-5.715, -4.041, 1.905], [-3.81, -10.776, 1.905], [-3.81, -5.388, 1.905], [-7.62, -5.388, 1.905], [-7.62, 0.0, 1.905], [-3.81, 0.0, 1.905], [-7.62, 4.041, 3.81], [-3.81, -6.735, 3.81], [-7.62, -6.735, 3.81], [-7.62, -1.347, 3.81], [-3.81, -1.347, 3.81], [-9.525, -2.694, 3.81], [-1.905, -2.694, 3.81], [-5.715, -2.694, 3.81], [-5.715, 2.694, 3.81], [-5.715, -8.082, 3.81], [-9.518, -4.045, 5.711], [-1.905, -4.049, 5.71], [-5.722, -4.044, 5.726], [-5.712, 1.351, 5.713], [-5.721, -9.415, 5.738], [-7.618, 0.002, 5.706], [-0.004, 0.012, 5.698], [-3.808, 0.006, 5.697], [-7.616, -5.404, 5.739], [-3.816, -5.39, 5.709], [-3.808, -1.381, 7.561], [-3.823, -6.733, 7.608], [-7.618, 4.048, 7.592], [-7.616, -1.338, 7.615], [-7.619, -6.721, 7.695], [-5.706, 2.707, 7.606], [-9.527, -2.683, 7.601], [-1.893, -2.711, 7.624], [-5.735, -2.709, 7.646], [-5.718, -8.085, 7.667], [-3.79, -0.061, 9.458], [-7.594, 5.418, 9.478], [-7.602, 0.028, 9.504], [-3.86, -5.378, 9.519], [-5.655, 1.32, 9.489], [-1.903, -4.069, 9.519], [-9.515, -4.006, 9.525], [-7.635, -5.394, 9.643], [-5.778, -4.019, 9.586], [-1.916, 1.332, 9.61], [-3.834, -1.57, 11.215], [-7.53, 3.918, 11.251], [-9.625, -2.43, 11.252], [-5.574, 2.717, 11.329], [-3.865, -6.566, 11.455], [-7.653, -1.208, 11.475], [-5.64, -7.961, 11.409], [-1.854, -2.774, 11.46], [-5.871, -2.707, 11.534], [-7.593, -6.68, 11.674], [-9.653, -3.825, 13.111], [-3.7, -0.486, 13.167], [-5.472, 1.167, 13.146], [-7.335, 5.038, 13.212], [-7.654, 0.039, 13.459], [-1.738, 0.774, 13.488], [-6.06, -3.906, 13.587], [-1.666, -3.633, 13.632], [-7.855, -5.427, 13.762], [-4.296, -6.87, 14.543], [-3.556, -4.524, 14.883], [-10.249, -2.946, 15.012], [-4.134, -1.557, 15.201], [-5.086, 1.466, 15.233], [-10.007, -6.166, 15.27], [-1.566, 0.544, 15.721], [-7.621, -0.624, 15.76], [-6.767, -3.654, 15.73], [-8.581, 2.506, 16.007], [-6.214, -7.102, 16.073], [-7.926, -5.575, 16.447], [-8.692, -2.501, 16.703], [-3.34, 1.709, 16.788], [-10.825, -4.409, 16.736], [-6.212, 2.802, 16.774], [-5.406, -0.245, 16.853], [-2.496, -1.306, 16.857], [-1.816, -4.869, 16.89], [-4.667, -3.21, 16.838], [-4.014, -6.668, 16.953], [-5.657, -5.201, 17.753], [-7.895, 4.352, 17.806], [-7.275, 0.948, 17.882], [-4.966, -8.596, 17.863], [-6.519, -2.102, 17.854], [-9.143, -4.268, 18.511], [-9.9, -1.095, 18.68], [-4.563, 3.254, 18.534], [-2.964, -3.23, 18.587], [-3.746, 0.016, 18.681], [-8.137, -2.412, 19.57], [-8.885, 0.816, 19.646], [-7.401, -5.582, 19.411], [-1.988, -1.334, 19.616], [-2.812, 1.983, 19.584], [-5.244, -3.586, 19.593], [-5.984, -0.396, 19.641], [-4.471, -6.818, 19.682], [-6.773, 2.85, 19.548], [-3.736, -10.044, 19.547], [-4.208, -1.705, 20.598], [-5.023, 1.553, 20.572], [-3.495, -4.907, 20.604], [-9.599, -5.995, 20.507], [-10.36, -2.772, 20.602], [-6.906, -3.84, 21.321], [-7.665, -0.63, 21.376], [-6.17, -7.068, 21.362], [-8.445, 2.625, 21.34], [-1.593, 0.479, 21.326], [-8.659, -2.535, 22.337], [-1.789, -4.687, 22.344], [-7.904, -5.734, 22.239], [-2.558, -1.429, 22.356], [-3.338, 1.793, 22.323], [-4.683, -3.477, 22.329], [-5.463, -0.246, 22.378], [-3.969, -6.686, 22.454], [-6.232, 3.02, 22.294], [-10.806, -4.536, 22.299], [-6.438, -2.159, 23.336], [-7.193, 1.096, 23.313], [-5.72, -5.371, 23.321], [-7.977, 4.334, 23.329], [-4.949, -8.602, 23.333], [-9.16, -4.282, 24.077], [-9.875, -1.06, 24.144], [-4.581, 3.263, 24.064], [-3.017, -3.25, 24.083], [-3.751, 0.016, 24.118], [-8.116, -2.399, 25.102], [-8.886, 0.858, 25.058], [-7.411, -5.605, 25.038], [-2.028, -1.357, 25.095], [-2.831, 1.972, 25.074], [-5.232, -3.644, 25.041], [-5.972, -0.393, 25.125], [-4.465, -6.84, 25.269], [-6.814, 2.869, 25.034], [-3.782, -10.013, 25.03], [-4.243, -1.73, 26.074], [-5.048, 1.559, 26.01], [-3.454, -4.937, 26.117], [-9.662, -5.99, 26.015], [-10.32, -2.771, 26.088]]}, "structure_relaxed_in_r2scan": {"lattice_angstrom": [[-7.62, 5.388, 0.0], [-3.81, -10.776, 0.0], [-0.63, -5.901, 44.576]], "species": ["Si", "Si", "Si", "Si", "Si", "Ir", "Ir", "Ir", "Ir", "Ir", "Ir", "Ir", "Ir", "Ir", "Ir", "Si", "Si", "Si", "Si", "Si", "Si", "Si", "Si", "Si", "Si", "Ir", "Zn", "S", "S", "S", "Zn", "S", "Zn", "Zn", "S", "S", "Zn", "S", "Zn", "Zn", "Zn", "S", "Zn", "S", "S", "S", "S", "S", "Zn", "Zn", "S", "S", "Zn", "Zn", "Zn", "Zn", "Zn", "Zn", "Zn", "Zn", "S", "S", "S", "S", "S", "S", "S", "S", "S", "S", "Zn", "Zn", "Zn", "Zn", "Zn", "S", "S", "S", "S", "S", "Zn", "Zn", "Zn", "Zn", "Zn", "S", "S", "S", "S", "S", "Zn", "Zn", "Zn", "Zn", "Zn", "S", "S", "S", "S", "S", "Zn", "Zn", "Zn", "Zn", "Zn", "S", "S", "S", "S", "S", "Zn", "Zn", "Zn", "Zn", "Zn", "S", "S", "S", "S", "S", "Zn", "Zn", "Zn", "Zn", "Zn", "S", "S", "S", "S", "S", "Zn", "Zn", "Zn", "Zn", "Zn", "S", "S", "S", "S", "S", "Zn", "Zn", "Zn", "Zn", "Zn", "Zn", "Zn", "Zn", "Zn", "S", "S", "S", "Zn", "S", "S", "S", "S", "Zn", "Zn", "S", "S", "Zn", "Zn", "Zn", "S", "S", "Zn", "S", "Zn", "Zn", "S", "S", "S", "Zn", "S", "Zn", "Si", "Si", "Si", "Si", "Si", "Si", "Si", "Si", "Si", "Ir", "Ir", "Ir", "Ir", "Ir", "Ir", "Ir", "Ir", "Ir", "Ir", "Si", "Si", "Si", "Si", "Si", "Si", "Si", "Si", "Si", "Si", "Ir", "Ir", "Ir", "Ir", "Ir", "Ir", "Ir", "Ir", "Ir", "Ir", "Si", "Si", "Si", "Si", "Si", "Si", "Si", "Si", "Si", "Si", "Ir", "Ir", "Ir", "Ir", "Ir", "Ir", "Ir", "Ir", "Ir", "Ir", "Si", "Si", "Si", "Si", "Si", "Si", "Si", "Si", "Si", "Si", "Ir", "Ir", "Ir", "Ir", "Ir", "Ir", "Ir", "Ir", "Ir", "Ir", "Si", "Si", "Si", "Si", "Si"], "cartesian_positions_angstrom": [[-6.218, 2.12, -17.766], [-4.817, -4.469, -17.74], [-10.753, -5.491, -17.728], [-5.694, -1.067, -17.633], [-3.944, -7.727, -17.711], [-2.682, -3.906, -16.768], [-6.573, -3.107, -16.75], [-4.873, -9.723, -16.705], [-4.072, 2.392, -16.705], [-9.328, -1.994, -16.789], [-7.482, 0.428, -16.686], [-5.724, -6.463, -16.639], [-8.006, 3.386, -16.592], [-8.663, -4.996, -16.643], [-3.559, -0.606, -16.258], [-4.449, -2.706, -15.768], [-5.721, 3.851, -15.745], [-3.446, -5.989, -15.802], [-10.408, -3.731, -15.659], [-5.358, 0.758, -15.616], [-7.613, -1.554, -15.258], [-8.736, 1.673, -15.112], [-1.446, -0.533, -15.002], [-6.64, -4.81, -15.101], [-6.939, -7.43, -14.771], [-8.356, -5.792, -13.877], [-3.57, -0.121, -13.616], [-5.178, -3.804, -13.602], [-6.011, -8.854, -13.382], [-9.999, -4.039, -13.387], [-3.56, -5.57, -13.463], [-5.648, 1.037, -13.323], [-7.377, -0.54, -13.17], [-0.314, -0.121, -13.038], [-9.141, 1.155, -13.069], [-7.806, -6.485, -11.611], [-5.649, 2.661, -11.528], [-3.704, -1.356, -11.547], [-5.581, -2.774, -11.481], [-9.664, -2.718, -11.434], [-5.881, -7.827, -11.379], [-3.844, -6.657, -11.42], [-1.856, -2.704, -11.296], [-7.584, 3.974, -11.228], [-7.601, -1.621, -11.208], [-1.944, 1.422, -9.582], [-5.701, 1.322, -9.596], [-5.698, -4.077, -9.55], [-3.786, -0.014, -9.611], [-7.705, -5.304, -9.59], [-9.606, -3.994, -9.486], [-1.88, -4.097, -9.458], [-7.589, -0.052, -9.486], [-3.797, -5.404, -9.478], [-0.046, 0.053, -9.424], [-5.717, 2.69, -7.674], [-5.706, -2.709, -7.646], [-5.75, -8.072, -7.628], [-9.533, -2.665, -7.579], [-1.911, -2.699, -7.59], [-7.643, -6.704, -7.692], [-3.806, -1.343, -7.671], [-7.634, 4.037, -7.58], [-3.831, -6.742, -7.586], [-7.605, -1.359, -7.566], [-5.722, -4.04, -5.725], [-5.707, 1.363, -5.742], [-1.91, -4.048, -5.699], [-5.731, -9.424, -5.727], [-9.526, -4.047, -5.706], [-3.818, -0.013, -5.734], [-7.624, -5.402, -5.735], [-0.008, 0.012, -5.694], [-3.822, -5.381, -5.699], [-7.608, 0.015, -5.693], [-3.81, -1.347, -3.81], [-7.62, -6.735, -3.81], [-7.62, 4.041, -3.81], [-3.81, -6.735, -3.81], [-7.62, -1.347, -3.81], [-5.715, -8.082, -3.81], [-5.715, -2.694, -3.81], [-9.525, -2.694, -3.81], [-1.905, -2.694, -3.81], [-5.715, 2.694, -3.81], [-5.715, -9.429, -1.905], [-5.715, -4.041, -1.905], [-9.525, -4.041, -1.905], [-1.905, -4.041, -1.905], [-5.715, 1.347, -1.905], [-3.81, -5.388, -1.905], [-3.81, 0.0, -1.905], [-7.62, 0.0, -1.905], [-3.81, -10.776, -1.905], [-7.62, -5.388, -1.905], [-3.81, -6.735, 0.0], [-3.81, -1.347, 0.0], [-7.62, -1.347, 0.0], [-7.62, 4.041, 0.0], [-7.62, -6.735, 0.0], [-1.905, -2.694, 0.0], [-5.715, -8.082, 0.0], [-5.715, 2.694, 0.0], [-9.525, -2.694, 0.0], [-5.715, -2.694, 0.0], [-1.905, -4.041, 1.905], [-5.715, -9.429, 1.905], [-5.715, 1.347, 1.905], [-9.525, -4.041, 1.905], [-5.715, -4.041, 1.905], [-3.81, -10.776, 1.905], [-3.81, -5.388, 1.905], [-7.62, -5.388, 1.905], [-7.62, 0.0, 1.905], [-3.81, 0.0, 1.905], [-7.62, 4.041, 3.81], [-3.81, -6.735, 3.81], [-7.62, -6.735, 3.81], [-7.62, -1.347, 3.81], [-3.81, -1.347, 3.81], [-9.525, -2.694, 3.81], [-1.905, -2.694, 3.81], [-5.715, -2.694, 3.81], [-5.715, 2.694, 3.81], [-5.715, -8.082, 3.81], [-9.521, -4.051, 5.707], [-1.905, -4.048, 5.71], [-5.722, -4.048, 5.72], [-5.715, 1.353, 5.71], [-5.723, -9.414, 5.739], [-7.619, 0.002, 5.714], [-0.01, 0.01, 5.708], [-3.809, 0.008, 5.701], [-7.617, -5.408, 5.751], [-3.815, -5.391, 5.717], [-3.811, -1.382, 7.558], [-3.822, -6.744, 7.607], [-7.626, 4.045, 7.6], [-7.621, -1.345, 7.614], [-7.621, -6.724, 7.7], [-5.71, 2.71, 7.609], [-9.526, -2.696, 7.605], [-1.899, -2.712, 7.629], [-5.737, -2.712, 7.64], [-5.722, -8.089, 7.679], [-3.783, -0.046, 9.446], [-7.614, 5.406, 9.5], [-7.6, 0.03, 9.499], [-3.87, -5.392, 9.516], [-5.657, 1.32, 9.482], [-1.913, -4.085, 9.512], [-9.525, -4.026, 9.523], [-7.638, -5.406, 9.667], [-5.781, -4.033, 9.564], [-1.916, 1.34, 9.62], [-3.833, -1.575, 11.187], [-7.551, 3.886, 11.264], [-9.634, -2.434, 11.233], [-5.578, 2.7, 11.343], [-3.881, -6.581, 11.447], [-7.662, -1.217, 11.455], [-5.644, -8.011, 11.497], [-1.876, -2.803, 11.467], [-5.872, -2.691, 11.491], [-7.598, -6.688, 11.695], [-9.653, -3.798, 13.11], [-3.682, -0.486, 13.133], [-5.475, 1.154, 13.142], [-7.318, 5.025, 13.218], [-7.66, 0.005, 13.458], [-1.736, 0.793, 13.428], [-6.036, -3.913, 13.534], [-1.723, -3.699, 13.653], [-7.891, -5.425, 13.775], [-4.362, -6.858, 14.536], [-3.769, -4.432, 14.732], [-10.254, -2.919, 15.005], [-4.055, -1.538, 15.18], [-5.044, 1.44, 15.229], [-10.048, -6.17, 15.302], [-1.56, 0.574, 15.692], [-7.51, -0.661, 15.74], [-6.761, -3.635, 15.695], [-8.553, 2.509, 16.02], [-6.247, -7.078, 16.022], [-7.931, -5.514, 16.433], [-8.663, -2.492, 16.69], [-3.301, 1.719, 16.78], [-10.833, -4.382, 16.72], [-6.183, 2.781, 16.759], [-5.358, -0.3, 16.835], [-2.432, -1.288, 16.854], [-1.747, -4.943, 16.825], [-4.671, -3.189, 16.795], [-4.014, -6.586, 16.931], [-5.709, -5.187, 17.745], [-7.848, 4.355, 17.844], [-7.223, 0.92, 17.852], [-4.978, -8.544, 17.834], [-6.517, -2.113, 17.871], [-9.194, -4.218, 18.53], [-9.968, -1.092, 18.663], [-4.575, 3.266, 18.553], [-2.953, -3.252, 18.539], [-3.708, 0.01, 18.687], [-8.175, -2.343, 19.578], [-8.865, 0.773, 19.6], [-7.453, -5.533, 19.402], [-1.952, -1.392, 19.61], [-2.815, 1.999, 19.584], [-5.251, -3.567, 19.571], [-5.962, -0.414, 19.629], [-4.535, -6.74, 19.664], [-6.776, 2.802, 19.537], [-3.786, -9.953, 19.539], [-4.155, -1.702, 20.59], [-4.997, 1.542, 20.578], [-3.466, -4.87, 20.595], [-9.655, -5.969, 20.476], [-10.399, -2.703, 20.624], [-6.9, -3.791, 21.31], [-7.592, -0.629, 21.399], [-6.233, -7.019, 21.358], [-8.419, 2.603, 21.363], [-1.623, 0.489, 21.323], [-8.697, -2.504, 22.364], [-1.762, -4.737, 22.334], [-7.975, -5.636, 22.251], [-2.541, -1.445, 22.373], [-3.37, 1.821, 22.338], [-4.656, -3.495, 22.322], [-5.381, -0.342, 22.383], [-4.004, -6.629, 22.444], [-6.214, 3.045, 22.279], [-10.837, -4.52, 22.295], [-6.447, -2.195, 23.364], [-7.123, 1.076, 23.301], [-5.792, -5.352, 23.323], [-7.972, 4.336, 23.333], [-4.985, -8.57, 23.31], [-9.228, -4.266, 24.087], [-9.909, -1.076, 24.147], [-4.602, 3.302, 24.076], [-2.982, -3.305, 24.083], [-3.677, -0.004, 24.15], [-8.104, -2.41, 25.144], [-8.807, 0.794, 25.066], [-7.45, -5.542, 25.071], [-1.944, -1.444, 25.126], [-2.841, 2.028, 25.077], [-5.196, -3.679, 25.071], [-5.884, -0.478, 25.135], [-4.493, -6.784, 25.275], [-6.79, 2.892, 25.035], [-3.848, -9.927, 25.042], [-4.14, -1.775, 26.078], [-5.034, 1.536, 25.988], [-3.409, -4.926, 26.174], [-9.709, -5.945, 26.058], [-10.331, -2.723, 26.136]]}}, {"contact_face": "(101)", "contact_strains_percent": [5.2, -4.4], "area_angstrom2": 82.1, "formula": "Ir48S55Si49Zn56", "electron_barrier_eV": 1.65, "hole_barrier_eV": 1.71, "interface_energy_J_per_m2": 1.83, "rough_electron_barriers_at_the_semiconductors_upper_and_lower_faces_from_the_field_in_its_middle_eV": [1.59, 1.71], "k_mesh": [4, 4, 1], "largest_force_eV_per_angstrom": 0.115, "relaxation_settled": true, "thickest_mixed_layer_angstrom": 0.0, "contact_atoms": 97, "contact_atoms_over_3.6_angstrom_from_the_semiconductors": 70, "structure_from_the_learned_potential": {"lattice_angstrom": [[7.62, 5.388, 0.0], [-7.62, 5.388, 0.0], [-5.401, 0.092, 43.781]], "species": ["Ir", "Ir", "Ir", "Ir", "Ir", "Ir", "Si", "Si", "Si", "Si", "Si", "Si", "Si", "Si", "Si", "Si", "Si", "Ir", "Si", "Ir", "Ir", "Ir", "Ir", "Ir", "Zn", "S", "Zn", "Zn", "S", "S", "S", "Zn", "S", "Zn", "S", "S", "S", "Zn", "Zn", "Zn", "Zn", "Zn", "Zn", "Zn", "S", "S", "S", "S", "S", "S", "S", "S", "Zn", "Zn", "Zn", "Zn", "S", "S", "S", "S", "Zn", "Zn", "Zn", "Zn", "S", "S", "S", "S", "Zn", "Zn", "Zn", "Zn", "S", "S", "S", "S", "Zn", "Zn", "Zn", "Zn", "S", "S", "S", "S", "Zn", "Zn", "Zn", "Zn", "S", "S", "S", "S", "Zn", "Zn", "Zn", "Zn", "S", "S", "S", "S", "Zn", "Zn", "Zn", "Zn", "S", "S", "S", "S", "Zn", "Zn", "Zn", "Zn", "Zn", "Zn", "Zn", "S", "Zn", "S", "S", "S", "S", "S", "Zn", "Zn", "S", "Zn", "S", "Zn", "Zn", "S", "S", "Zn", "S", "Zn", "Zn", "Si", "Ir", "Ir", "Ir", "Ir", "Ir", "Ir", "Si", "Si", "Si", "Si", "Si", "Si", "Si", "Si", "Si", "Si", "Si", "Si", "Ir", "Ir", "Ir", "Ir", "Ir", "Ir", "Ir", "Ir", "Ir", "Ir", "Ir", "Ir", "Si", "Si", "Si", "Si", "Si", "Si", "Si", "Si", "Si", "Si", "Si", "Si", "Ir", "Ir", "Ir", "Ir", "Ir", "Ir", "Ir", "Ir", "Ir", "Ir", "Ir", "Ir", "Si", "Si", "Si", "Si", "Si", "Si", "Si", "Si", "Si", "Si", "Si", "Si", "Ir", "Ir", "Ir", "Ir", "Ir", "Ir"], "cartesian_positions_angstrom": [[2.32, 2.723, -16.046], [1.033, 9.047, -16.002], [3.605, 7.199, -15.969], [6.099, 5.42, -15.972], [-0.24, 4.6, -15.913], [-2.773, 6.296, -15.88], [-6.791, 6.077, -15.799], [-4.223, 4.233, -15.731], [-1.655, 2.474, -15.717], [3.71, 4.672, -15.31], [-1.382, 8.325, -15.238], [1.183, 6.574, -15.136], [1.362, 4.028, -14.144], [-3.826, 7.561, -14.064], [-1.249, 5.862, -13.988], [-6.047, 4.574, -13.76], [-3.396, 2.554, -13.712], [1.395, 1.585, -13.669], [-0.912, 0.806, -13.608], [-1.064, 3.281, -13.545], [2.834, 5.945, -13.508], [5.17, 4.217, -13.518], [-3.617, 4.964, -13.527], [0.143, 7.977, -13.487], [-1.728, 7.758, -11.72], [3.604, 4.522, -11.693], [2.128, 7.66, -11.557], [1.911, 2.748, -11.444], [-0.04, 4.064, -11.313], [-3.873, 4.102, -11.296], [0.208, 9.043, -11.208], [-1.948, 2.827, -11.123], [-1.999, 6.808, -9.627], [0.084, 10.771, -9.605], [-5.711, 6.81, -9.521], [5.758, 6.661, -9.493], [1.929, 6.648, -9.452], [3.838, 5.374, -9.512], [-0.084, 5.492, -9.495], [-3.857, 5.455, -9.431], [-1.88, 8.113, -7.665], [1.906, 8.076, -7.623], [-1.884, 2.677, -7.597], [1.871, 2.731, -7.6], [0.026, 9.448, -7.656], [-0.032, 4.077, -7.623], [3.815, 4.02, -7.635], [-3.799, 4.026, -7.613], [1.905, 6.736, -5.711], [-1.903, 6.757, -5.747], [-1.903, 1.334, -5.705], [1.904, 1.352, -5.72], [-3.802, 5.395, -5.711], [0.007, -0.009, -5.722], [-0.008, 5.399, -5.703], [3.806, 5.382, -5.723], [-3.81, 4.041, -3.81], [0.0, 9.429, -3.81], [0.0, 4.041, -3.81], [3.81, 4.041, -3.81], [-1.905, 8.082, -3.81], [1.905, 2.694, -3.81], [1.905, 8.082, -3.81], [-1.905, 2.694, -3.81], [-1.905, 6.735, -1.905], [1.905, 1.347, -1.905], [1.905, 6.735, -1.905], [-1.905, 1.347, -1.905], [0.0, 0.0, -1.905], [3.81, 5.388, -1.905], [-3.81, 5.388, -1.905], [0.0, 5.388, -1.905], [0.0, 9.429, 0.0], [3.81, 4.041, 0.0], [-3.81, 4.041, 0.0], [0.0, 4.041, 0.0], [1.905, 2.694, 0.0], [-1.905, 2.694, 0.0], [-1.905, 8.082, 0.0], [1.905, 8.082, 0.0], [1.905, 1.347, 1.905], [-1.905, 1.347, 1.905], [-1.905, 6.735, 1.905], [1.905, 6.735, 1.905], [3.81, 5.388, 1.905], [0.0, 5.388, 1.905], [-7.62, 5.388, 1.905], [-3.81, 5.388, 1.905], [3.81, 4.041, 3.81], [0.0, 4.041, 3.81], [0.0, 9.429, 3.81], [-3.81, 4.041, 3.81], [-1.905, 2.694, 3.81], [1.905, 8.082, 3.81], [1.905, 2.694, 3.81], [-1.905, 8.082, 3.81], [-1.913, 1.352, 5.714], [1.908, 6.735, 5.707], [1.9, 1.343, 5.712], [-1.909, 6.736, 5.736], [-0.004, 5.39, 5.714], [-3.811, 5.384, 5.726], [3.81, 5.383, 5.711], [-0.01, 0.001, 5.707], [3.808, 4.012, 7.597], [-0.013, 9.411, 7.595], [-0.012, 4.044, 7.621], [-3.812, 4.066, 7.666], [-1.918, 2.705, 7.615], [1.909, 8.09, 7.602], [1.89, 2.689, 7.617], [-1.91, 8.054, 7.674], [-0.037, 10.771, 9.474], [3.821, 5.346, 9.496], [-0.027, 5.396, 9.524], [1.917, 6.698, 9.476], [-3.798, 5.437, 9.573], [5.686, 6.739, 9.519], [-5.744, 6.711, 9.518], [-1.899, 6.77, 9.655], [3.818, 3.93, 11.36], [-0.002, 9.418, 11.352], [1.861, 8.078, 11.322], [1.871, 2.706, 11.368], [-0.055, 4.016, 11.397], [-1.975, 2.713, 11.414], [-3.865, 4.056, 11.507], [-1.858, 7.995, 11.715], [3.586, 5.392, 13.071], [5.627, 6.489, 13.119], [1.739, 6.735, 13.182], [0.164, 10.716, 13.249], [1.771, 1.748, 13.466], [0.214, 4.89, 13.555], [-3.515, 4.69, 13.659], [-1.996, 7.146, 14.003], [-4.092, 6.736, 15.283], [-1.608, 5.107, 15.339], [0.968, 3.137, 15.384], [4.821, 5.988, 15.395], [2.259, 7.67, 15.39], [-0.251, 9.519, 15.457], [-5.549, 4.71, 15.582], [-2.996, 2.999, 15.588], [-0.449, 1.169, 15.658], [2.402, 5.132, 15.877], [-2.668, 8.804, 15.897], [-0.151, 7.043, 16.009], [-0.027, 4.477, 17.055], [2.516, 2.666, 17.08], [-2.608, 6.305, 17.131], [2.837, 8.516, 17.584], [0.288, 10.308, 17.628], [5.382, 6.762, 17.635], [3.922, 4.684, 17.738], [1.414, 6.433, 17.795], [-2.435, 3.817, 17.824], [-4.985, 5.584, 17.824], [-1.204, 8.288, 17.832], [0.128, 1.965, 17.877], [-2.515, 6.374, 19.544], [2.6, 2.794, 19.515], [0.041, 4.572, 19.515], [1.306, 9.042, 19.532], [6.372, 5.457, 19.551], [3.837, 7.264, 19.532], [-0.145, 6.989, 19.679], [-2.694, 8.808, 19.708], [2.398, 5.203, 19.684], [-2.358, 3.875, 20.216], [-4.906, 5.654, 20.212], [0.176, 2.067, 20.238], [0.314, 10.339, 21.29], [5.39, 6.761, 21.286], [2.855, 8.556, 21.294], [-1.901, 7.211, 21.749], [3.178, 3.621, 21.752], [0.636, 5.41, 21.738], [-3.366, 5.157, 21.961], [1.737, 1.567, 21.952], [-0.816, 3.371, 21.959], [0.444, 7.832, 21.939], [5.52, 4.244, 21.958], [2.973, 6.041, 21.95], [2.91, 8.66, 23.695], [0.397, 10.441, 23.689], [5.47, 6.846, 23.679], [-0.902, 5.938, 23.664], [-3.437, 7.724, 23.678], [1.637, 4.136, 23.69], [-2.359, 3.872, 23.882], [-4.884, 5.69, 23.907], [0.192, 2.08, 23.885], [3.056, 6.137, 24.355], [0.495, 7.922, 24.336], [5.606, 4.322, 24.354], [-1.896, 7.212, 25.43], [3.198, 3.633, 25.419], [0.642, 5.434, 25.426], [-4.122, 4.116, 25.946], [-6.646, 5.881, 25.959], [-1.552, 2.269, 25.93], [2.03, 7.446, 26.091], [-0.463, 9.212, 26.111], [4.62, 5.62, 26.084], [-1.743, 4.726, 26.073], [-4.296, 6.538, 26.134], [0.766, 2.91, 26.116]]}, "structure_relaxed_in_r2scan": {"lattice_angstrom": [[7.62, 5.388, 0.0], [-7.62, 5.388, 0.0], [-5.396, 0.132, 43.699]], "species": ["Ir", "Ir", "Ir", "Ir", "Ir", "Ir", "Si", "Si", "Si", "Si", "Si", "Si", "Si", "Si", "Si", "Si", "Si", "Ir", "Si", "Ir", "Ir", "Ir", "Ir", "Ir", "Zn", "S", "Zn", "Zn", "S", "S", "S", "Zn", "S", "Zn", "S", "S", "S", "Zn", "Zn", "Zn", "Zn", "Zn", "Zn", "Zn", "S", "S", "S", "S", "S", "S", "S", "S", "Zn", "Zn", "Zn", "Zn", "S", "S", "S", "S", "Zn", "Zn", "Zn", "Zn", "S", "S", "S", "S", "Zn", "Zn", "Zn", "Zn", "S", "S", "S", "S", "Zn", "Zn", "Zn", "Zn", "S", "S", "S", "S", "Zn", "Zn", "Zn", "Zn", "S", "S", "S", "S", "Zn", "Zn", "Zn", "Zn", "S", "S", "S", "S", "Zn", "Zn", "Zn", "Zn", "S", "S", "S", "S", "Zn", "Zn", "Zn", "Zn", "Zn", "Zn", "Zn", "S", "Zn", "S", "S", "S", "S", "S", "Zn", "Zn", "S", "Zn", "S", "Zn", "Zn", "S", "S", "Zn", "S", "Zn", "Zn", "Si", "Ir", "Ir", "Ir", "Ir", "Ir", "Ir", "Si", "Si", "Si", "Si", "Si", "Si", "Si", "Si", "Si", "Si", "Si", "Si", "Ir", "Ir", "Ir", "Ir", "Ir", "Ir", "Ir", "Ir", "Ir", "Ir", "Ir", "Ir", "Si", "Si", "Si", "Si", "Si", "Si", "Si", "Si", "Si", "Si", "Si", "Si", "Ir", "Ir", "Ir", "Ir", "Ir", "Ir", "Ir", "Ir", "Ir", "Ir", "Ir", "Ir", "Si", "Si", "Si", "Si", "Si", "Si", "Si", "Si", "Si", "Si", "Si", "Si", "Ir", "Ir", "Ir", "Ir", "Ir", "Ir"], "cartesian_positions_angstrom": [[2.319, 2.711, -16.048], [1.005, 9.053, -15.968], [3.623, 7.179, -15.933], [6.137, 5.414, -15.935], [-0.217, 4.608, -15.856], [-2.768, 6.28, -15.866], [-6.787, 6.078, -15.752], [-4.243, 4.191, -15.668], [-1.661, 2.465, -15.668], [3.701, 4.633, -15.268], [-1.393, 8.302, -15.222], [1.183, 6.566, -15.062], [1.382, 4.01, -14.106], [-3.811, 7.526, -14.016], [-1.273, 5.871, -13.953], [-6.017, 4.588, -13.76], [-3.41, 2.554, -13.669], [1.424, 1.6, -13.638], [-0.898, 0.825, -13.566], [-1.089, 3.278, -13.516], [2.865, 5.927, -13.492], [5.206, 4.22, -13.519], [-3.615, 4.963, -13.483], [0.145, 8.036, -13.471], [-1.802, 7.561, -11.822], [3.647, 4.524, -11.669], [2.102, 7.654, -11.548], [1.904, 2.778, -11.433], [-0.044, 4.101, -11.292], [-3.895, 4.065, -11.249], [0.094, 8.92, -11.17], [-1.934, 2.84, -11.09], [-2.024, 6.785, -9.619], [0.097, 10.742, -9.665], [-5.721, 6.804, -9.52], [5.775, 6.648, -9.478], [1.935, 6.65, -9.43], [3.847, 5.376, -9.498], [-0.088, 5.504, -9.466], [-3.875, 5.442, -9.404], [-1.886, 8.116, -7.676], [1.907, 8.078, -7.613], [-1.879, 2.671, -7.595], [1.868, 2.723, -7.603], [0.024, 9.442, -7.669], [-0.03, 4.073, -7.602], [3.81, 4.021, -7.621], [-3.796, 4.018, -7.584], [1.905, 6.733, -5.702], [-1.903, 6.762, -5.749], [-1.9, 1.328, -5.7], [1.901, 1.348, -5.714], [-3.8, 5.402, -5.706], [0.008, -0.019, -5.736], [-0.01, 5.404, -5.698], [3.806, 5.384, -5.722], [-3.81, 4.041, -3.81], [0.0, 9.429, -3.81], [0.0, 4.041, -3.81], [3.81, 4.041, -3.81], [-1.905, 8.082, -3.81], [1.905, 2.694, -3.81], [1.905, 8.082, -3.81], [-1.905, 2.694, -3.81], [-1.905, 6.735, -1.905], [1.905, 1.347, -1.905], [1.905, 6.735, -1.905], [-1.905, 1.347, -1.905], [0.0, 0.0, -1.905], [3.81, 5.388, -1.905], [-3.81, 5.388, -1.905], [0.0, 5.388, -1.905], [0.0, 9.429, 0.0], [3.81, 4.041, 0.0], [-3.81, 4.041, 0.0], [0.0, 4.041, 0.0], [1.905, 2.694, 0.0], [-1.905, 2.694, 0.0], [-1.905, 8.082, 0.0], [1.905, 8.082, 0.0], [1.905, 1.347, 1.905], [-1.905, 1.347, 1.905], [-1.905, 6.735, 1.905], [1.905, 6.735, 1.905], [3.81, 5.388, 1.905], [0.0, 5.388, 1.905], [-7.62, 5.388, 1.905], [-3.81, 5.388, 1.905], [3.81, 4.041, 3.81], [0.0, 4.041, 3.81], [0.0, 9.429, 3.81], [-3.81, 4.041, 3.81], [-1.905, 2.694, 3.81], [1.905, 8.082, 3.81], [1.905, 2.694, 3.81], [-1.905, 8.082, 3.81], [-1.915, 1.349, 5.716], [1.908, 6.73, 5.709], [1.895, 1.34, 5.714], [-1.91, 6.733, 5.737], [-0.005, 5.388, 5.716], [-3.814, 5.383, 5.726], [3.81, 5.378, 5.716], [-0.013, -0.002, 5.707], [3.807, 4.007, 7.606], [-0.017, 9.404, 7.591], [-0.014, 4.041, 7.624], [-3.819, 4.059, 7.663], [-1.922, 2.702, 7.613], [1.905, 8.081, 7.608], [1.887, 2.687, 7.617], [-1.912, 8.043, 7.683], [-0.048, 10.767, 9.468], [3.817, 5.346, 9.504], [-0.027, 5.389, 9.533], [1.911, 6.692, 9.48], [-3.802, 5.434, 9.563], [5.68, 6.735, 9.508], [-5.75, 6.702, 9.512], [-1.904, 6.754, 9.654], [3.802, 3.923, 11.354], [-0.006, 9.394, 11.32], [1.865, 8.064, 11.34], [1.872, 2.695, 11.363], [-0.062, 3.992, 11.403], [-1.996, 2.709, 11.413], [-3.878, 4.072, 11.514], [-1.873, 7.989, 11.73], [3.585, 5.326, 13.125], [5.614, 6.46, 13.064], [1.736, 6.695, 13.186], [0.104, 10.672, 13.217], [1.77, 1.719, 13.485], [0.175, 4.899, 13.546], [-3.506, 4.671, 13.676], [-1.978, 7.193, 14.042], [-4.149, 6.749, 15.267], [-1.631, 5.127, 15.346], [1.028, 3.079, 15.372], [4.842, 5.998, 15.384], [2.274, 7.658, 15.372], [-0.305, 9.52, 15.446], [-5.591, 4.683, 15.574], [-2.976, 3.009, 15.562], [-0.455, 1.16, 15.665], [2.42, 5.128, 15.862], [-2.693, 8.858, 15.871], [-0.144, 7.045, 16.039], [-0.011, 4.478, 17.026], [2.55, 2.693, 17.105], [-2.591, 6.347, 17.127], [2.851, 8.524, 17.554], [0.291, 10.328, 17.615], [5.41, 6.809, 17.598], [3.915, 4.7, 17.738], [1.449, 6.413, 17.772], [-2.45, 3.842, 17.805], [-4.97, 5.588, 17.796], [-1.216, 8.327, 17.843], [0.162, 1.976, 17.859], [-2.518, 6.384, 19.525], [2.611, 2.816, 19.51], [0.046, 4.588, 19.482], [1.33, 9.037, 19.488], [6.354, 5.494, 19.521], [3.855, 7.266, 19.498], [-0.15, 7.0, 19.654], [-2.692, 8.82, 19.714], [2.395, 5.217, 19.693], [-2.357, 3.894, 20.189], [-4.9, 5.659, 20.186], [0.179, 2.086, 20.222], [0.324, 10.357, 21.236], [5.4, 6.797, 21.261], [2.874, 8.572, 21.26], [-1.889, 7.235, 21.714], [3.192, 3.656, 21.735], [0.646, 5.442, 21.704], [-3.351, 5.177, 21.944], [1.755, 1.584, 21.926], [-0.807, 3.405, 21.935], [0.457, 7.857, 21.905], [5.538, 4.265, 21.936], [2.984, 6.072, 21.937], [2.92, 8.692, 23.66], [0.412, 10.466, 23.644], [5.484, 6.877, 23.642], [-0.889, 5.967, 23.616], [-3.427, 7.746, 23.641], [1.644, 4.164, 23.646], [-2.351, 3.902, 23.861], [-4.875, 5.716, 23.884], [0.202, 2.103, 23.851], [3.07, 6.18, 24.354], [0.496, 7.958, 24.302], [5.621, 4.345, 24.319], [-1.874, 7.248, 25.392], [3.215, 3.678, 25.372], [0.663, 5.481, 25.384], [-4.103, 4.159, 25.904], [-6.628, 5.912, 25.914], [-1.534, 2.316, 25.877], [2.024, 7.504, 26.061], [-0.454, 9.257, 26.082], [4.667, 5.631, 26.05], [-1.717, 4.774, 26.036], [-4.283, 6.582, 26.104], [0.79, 2.936, 26.068]]}}, {"contact_face": "(100)", "contact_strains_percent": [5.3, -4.4], "area_angstrom2": 61.6, "formula": "Ir30S47Si35Zn44", "electron_barrier_eV": 1.91, "hole_barrier_eV": 1.45, "interface_energy_J_per_m2": 1.86, "rough_electron_barriers_at_the_semiconductors_upper_and_lower_faces_from_the_field_in_its_middle_eV": [2.12, 1.7], "k_mesh": [4, 4, 1], "largest_force_eV_per_angstrom": 0.079, "relaxation_settled": true, "thickest_mixed_layer_angstrom": 0.0, "contact_atoms": 65, "contact_atoms_over_3.6_angstrom_from_the_semiconductors": 48, "structure_from_the_learned_potential": {"lattice_angstrom": [[3.81, 5.388, 0.0], [-7.62, 5.388, 0.0], [-0.117, -0.026, 45.005]], "species": ["Si", "Si", "Si", "Ir", "Ir", "Ir", "Ir", "Ir", "Ir", "Si", "Si", "Si", "Si", "Si", "Zn", "S", "S", "Zn", "S", "S", "Zn", "S", "S", "Zn", "Zn", "S", "Zn", "S", "S", "S", "Zn", "Zn", "Zn", "Zn", "Zn", "Zn", "S", "S", "S", "S", "S", "S", "Zn", "Zn", "Zn", "S", "S", "S", "Zn", "Zn", "Zn", "S", "S", "S", "Zn", "Zn", "Zn", "S", "S", "S", "Zn", "Zn", "Zn", "S", "S", "S", "Zn", "Zn", "Zn", "S", "S", "S", "Zn", "Zn", "Zn", "S", "S", "S", "Zn", "Zn", "Zn", "S", "S", "S", "Zn", "Zn", "Zn", "Zn", "Zn", "Zn", "S", "S", "S", "S", "Zn", "Zn", "S", "Zn", "S", "Zn", "S", "S", "S", "Zn", "S", "Si", "Si", "Si", "Si", "Si", "Si", "Ir", "Ir", "Ir", "Ir", "Ir", "Ir", "Si", "Si", "Si", "Si", "Si", "Si", "Ir", "Ir", "Ir", "Ir", "Ir", "Ir", "Si", "Si", "Si", "Si", "Si", "Si", "Ir", "Ir", "Ir", "Ir", "Ir", "Ir", "Si", "Si", "Si", "Si", "Si", "Si", "Ir", "Ir", "Ir", "Ir", "Ir", "Ir", "Si", "Si", "Si"], "cartesian_positions_angstrom": [[-0.242, 0.393, -18.03], [-2.858, 2.291, -17.941], [-5.27, 4.035, -17.91], [-5.765, 6.271, -17.054], [-3.016, 4.472, -17.032], [-0.598, 2.567, -16.948], [-2.839, 7.657, -16.943], [2.22, 3.938, -16.952], [-0.373, 5.88, -16.902], [1.809, 6.134, -15.925], [-3.209, 9.785, -15.867], [1.284, 2.45, -15.396], [-1.174, 7.477, -15.321], [-1.187, 4.166, -15.318], [-3.98, 6.235, -15.065], [-3.635, 3.778, -14.778], [1.821, 6.187, -13.719], [-3.66, 10.515, -13.594], [-5.863, 7.01, -13.449], [-1.938, 6.783, -13.385], [-0.258, 5.07, -13.325], [-3.82, 4.148, -11.516], [-3.754, 9.47, -11.499], [-1.816, 8.151, -11.437], [-5.683, 8.192, -11.413], [-0.043, 4.005, -11.312], [-2.034, 2.891, -11.118], [-5.692, 6.768, -9.57], [-1.926, 6.759, -9.553], [1.9, 6.684, -9.507], [-3.763, 10.79, -9.57], [-3.813, 5.359, -9.566], [-0.051, 5.413, -9.456], [-5.705, 8.089, -7.635], [-1.902, 8.091, -7.635], [-1.916, 2.687, -7.595], [-3.804, 9.451, -7.652], [-3.805, 4.049, -7.622], [-0.009, 4.029, -7.592], [-1.908, 6.745, -5.726], [-5.711, 6.742, -5.73], [-1.906, 1.335, -5.709], [-3.807, 5.388, -5.709], [-7.611, 5.384, -5.716], [-0.011, 5.391, -5.696], [-3.81, 4.041, -3.81], [-3.81, 9.429, -3.81], [0.0, 4.041, -3.81], [-1.905, 8.082, -3.81], [-5.715, 8.082, -3.81], [-1.905, 2.694, -3.81], [-1.905, 6.735, -1.905], [-5.715, 6.735, -1.905], [-1.905, 1.347, -1.905], [-3.81, 5.388, -1.905], [-3.81, 10.776, -1.905], [0.0, 5.388, -1.905], [-3.81, 4.041, 0.0], [-3.81, 9.429, 0.0], [0.0, 4.041, 0.0], [-1.905, 8.082, 0.0], [-5.715, 8.082, 0.0], [-1.905, 2.694, 0.0], [-1.905, 6.735, 1.905], [-5.715, 6.735, 1.905], [-1.905, 1.347, 1.905], [-3.81, 5.388, 1.905], [-7.62, 5.388, 1.905], [0.0, 5.388, 1.905], [-3.81, 4.041, 3.81], [-3.81, 9.429, 3.81], [0.0, 4.041, 3.81], [-1.905, 8.082, 3.81], [-5.715, 8.082, 3.81], [-1.905, 2.694, 3.81], [-1.915, 6.745, 5.724], [-5.708, 6.742, 5.721], [-1.903, 1.334, 5.705], [-3.81, 5.384, 5.719], [-7.61, 5.384, 5.733], [-0.011, 5.4, 5.696], [-0.014, 4.026, 7.561], [-3.812, 4.022, 7.599], [-3.795, 9.459, 7.67], [-5.702, 8.102, 7.627], [-1.913, 2.671, 7.621], [-1.91, 8.073, 7.659], [-0.04, 5.393, 9.441], [-3.827, 5.304, 9.552], [-3.764, 10.828, 9.586], [-5.66, 6.77, 9.537], [1.889, 6.694, 9.527], [-1.95, 6.724, 9.572], [-0.018, 3.891, 11.208], [-2.074, 2.748, 11.359], [-5.596, 8.204, 11.38], [-3.872, 4.085, 11.468], [-1.87, 8.124, 11.454], [-3.736, 9.578, 11.597], [0.041, 5.078, 13.113], [-1.908, 6.358, 13.276], [-5.515, 6.895, 13.311], [1.712, 6.736, 13.335], [0.028, 0.242, 13.458], [-3.826, 3.736, 14.67], [0.289, 4.005, 15.187], [-4.995, 7.567, 15.264], [-2.022, 6.224, 15.379], [1.124, 7.386, 15.514], [-0.26, 0.332, 15.832], [-5.468, 4.045, 16.074], [-0.744, 2.589, 16.803], [-3.123, 7.714, 16.795], [2.088, 3.918, 16.849], [-0.218, 5.709, 16.824], [-3.165, 4.54, 16.894], [-5.797, 6.209, 16.977], [1.839, 6.146, 17.92], [-0.781, 7.843, 17.909], [-3.397, 9.79, 18.033], [-1.409, 4.33, 18.587], [-3.932, 6.114, 18.636], [1.107, 2.539, 18.681], [-3.58, 3.929, 19.652], [-6.126, 5.746, 19.727], [-1.062, 2.182, 19.666], [-0.103, 6.174, 19.672], [-2.64, 7.973, 19.646], [2.414, 4.43, 19.699], [-2.252, 5.82, 20.708], [-4.797, 7.637, 20.733], [0.257, 4.04, 20.742], [-2.912, 2.237, 21.404], [-5.416, 4.028, 21.397], [-0.352, 0.453, 21.438], [-3.261, 4.402, 22.427], [-5.795, 6.2, 22.447], [-0.757, 2.615, 22.453], [-0.408, 5.772, 22.476], [-2.927, 7.56, 22.445], [2.127, 3.972, 22.472], [-0.777, 7.933, 23.519], [-3.311, 9.714, 23.5], [1.749, 6.133, 23.525], [-1.423, 4.333, 24.21], [-3.946, 6.129, 24.18], [1.116, 2.505, 24.196], [-3.579, 3.977, 25.206], [-6.095, 5.735, 25.196], [-1.048, 2.17, 25.256], [-0.102, 6.208, 25.268], [-2.637, 8.015, 25.236], [2.449, 4.409, 25.237], [-2.269, 5.871, 26.281], [-4.792, 7.617, 26.253], [0.284, 4.04, 26.268]]}, "structure_relaxed_in_r2scan": {"lattice_angstrom": [[3.81, 5.388, 0.0], [-7.62, 5.388, 0.0], [-0.103, -0.024, 44.968]], "species": ["Si", "Si", "Si", "Ir", "Ir", "Ir", "Ir", "Ir", "Ir", "Si", "Si", "Si", "Si", "Si", "Zn", "S", "S", "Zn", "S", "S", "Zn", "S", "S", "Zn", "Zn", "S", "Zn", "S", "S", "S", "Zn", "Zn", "Zn", "Zn", "Zn", "Zn", "S", "S", "S", "S", "S", "S", "Zn", "Zn", "Zn", "S", "S", "S", "Zn", "Zn", "Zn", "S", "S", "S", "Zn", "Zn", "Zn", "S", "S", "S", "Zn", "Zn", "Zn", "S", "S", "S", "Zn", "Zn", "Zn", "S", "S", "S", "Zn", "Zn", "Zn", "S", "S", "S", "Zn", "Zn", "Zn", "S", "S", "S", "Zn", "Zn", "Zn", "Zn", "Zn", "Zn", "S", "S", "S", "S", "Zn", "Zn", "S", "Zn", "S", "Zn", "S", "S", "S", "Zn", "S", "Si", "Si", "Si", "Si", "Si", "Si", "Ir", "Ir", "Ir", "Ir", "Ir", "Ir", "Si", "Si", "Si", "Si", "Si", "Si", "Ir", "Ir", "Ir", "Ir", "Ir", "Ir", "Si", "Si", "Si", "Si", "Si", "Si", "Ir", "Ir", "Ir", "Ir", "Ir", "Ir", "Si", "Si", "Si", "Si", "Si", "Si", "Ir", "Ir", "Ir", "Ir", "Ir", "Ir", "Si", "Si", "Si"], "cartesian_positions_angstrom": [[-0.27, 0.388, -18.048], [-2.863, 2.289, -17.966], [-5.25, 4.072, -17.915], [-5.826, 6.272, -17.05], [-2.961, 4.436, -17.005], [-0.629, 2.547, -16.934], [-2.805, 7.688, -16.988], [2.231, 3.967, -16.95], [-0.383, 5.922, -16.931], [1.787, 6.144, -15.911], [-3.209, 9.776, -15.84], [1.276, 2.457, -15.401], [-1.209, 7.49, -15.306], [-1.119, 4.222, -15.33], [-4.018, 6.218, -15.089], [-3.69, 3.762, -14.778], [1.824, 6.201, -13.712], [-3.658, 10.476, -13.581], [-5.847, 7.025, -13.466], [-1.96, 6.767, -13.382], [-0.256, 5.073, -13.299], [-3.824, 4.134, -11.509], [-3.753, 9.465, -11.482], [-1.82, 8.137, -11.429], [-5.679, 8.181, -11.409], [-0.042, 3.997, -11.303], [-2.035, 2.876, -11.132], [-5.687, 6.763, -9.563], [-1.926, 6.75, -9.542], [1.898, 6.683, -9.504], [-3.761, 10.793, -9.564], [-3.813, 5.348, -9.567], [-0.049, 5.412, -9.45], [-5.7, 8.088, -7.634], [-1.905, 8.087, -7.632], [-1.916, 2.684, -7.594], [-3.802, 9.45, -7.648], [-3.807, 4.044, -7.621], [-0.007, 4.024, -7.592], [-1.908, 6.742, -5.723], [-5.71, 6.741, -5.728], [-1.906, 1.334, -5.707], [-3.808, 5.386, -5.714], [-7.611, 5.384, -5.719], [-0.01, 5.389, -5.7], [-3.81, 4.041, -3.81], [-3.81, 9.429, -3.81], [0.0, 4.041, -3.81], [-1.905, 8.082, -3.81], [-5.715, 8.082, -3.81], [-1.905, 2.694, -3.81], [-1.905, 6.735, -1.905], [-5.715, 6.735, -1.905], [-1.905, 1.347, -1.905], [-3.81, 5.388, -1.905], [-3.81, 10.776, -1.905], [0.0, 5.388, -1.905], [-3.81, 4.041, 0.0], [-3.81, 9.429, 0.0], [0.0, 4.041, 0.0], [-1.905, 8.082, 0.0], [-5.715, 8.082, 0.0], [-1.905, 2.694, 0.0], [-1.905, 6.735, 1.905], [-5.715, 6.735, 1.905], [-1.905, 1.347, 1.905], [-3.81, 5.388, 1.905], [-7.62, 5.388, 1.905], [0.0, 5.388, 1.905], [-3.81, 4.041, 3.81], [-3.81, 9.429, 3.81], [0.0, 4.041, 3.81], [-1.905, 8.082, 3.81], [-5.715, 8.082, 3.81], [-1.905, 2.694, 3.81], [-1.916, 6.746, 5.726], [-5.71, 6.744, 5.722], [-1.905, 1.337, 5.706], [-3.812, 5.386, 5.72], [-7.612, 5.386, 5.732], [-0.012, 5.401, 5.698], [-0.017, 4.03, 7.569], [-3.815, 4.026, 7.605], [-3.799, 9.462, 7.67], [-5.705, 8.107, 7.625], [-1.917, 2.676, 7.619], [-1.915, 8.077, 7.657], [-0.044, 5.402, 9.444], [-3.831, 5.317, 9.551], [-3.773, 10.838, 9.577], [-5.665, 6.774, 9.535], [1.88, 6.702, 9.523], [-1.951, 6.73, 9.571], [-0.027, 3.896, 11.206], [-2.082, 2.751, 11.36], [-5.605, 8.202, 11.379], [-3.877, 4.096, 11.466], [-1.879, 8.145, 11.439], [-3.75, 9.584, 11.584], [0.045, 5.069, 13.121], [-1.914, 6.362, 13.278], [-5.531, 6.921, 13.335], [1.688, 6.748, 13.341], [0.005, 0.221, 13.462], [-3.806, 3.778, 14.683], [0.278, 3.971, 15.198], [-5.004, 7.584, 15.278], [-1.993, 6.264, 15.368], [1.1, 7.373, 15.543], [-0.263, 0.299, 15.821], [-5.425, 4.082, 16.108], [-0.73, 2.541, 16.814], [-3.123, 7.699, 16.804], [2.084, 3.932, 16.874], [-0.249, 5.711, 16.842], [-3.049, 4.467, 16.892], [-5.851, 6.245, 16.987], [1.82, 6.145, 17.929], [-0.784, 7.862, 17.912], [-3.397, 9.8, 18.024], [-1.374, 4.321, 18.623], [-3.953, 6.09, 18.626], [1.118, 2.554, 18.7], [-3.547, 3.915, 19.636], [-6.142, 5.749, 19.724], [-1.048, 2.168, 19.67], [-0.088, 6.186, 19.68], [-2.655, 7.993, 19.639], [2.423, 4.436, 19.705], [-2.259, 5.827, 20.673], [-4.803, 7.628, 20.702], [0.261, 4.039, 20.724], [-2.907, 2.235, 21.414], [-5.424, 4.028, 21.388], [-0.351, 0.448, 21.455], [-3.261, 4.407, 22.402], [-5.784, 6.206, 22.431], [-0.745, 2.623, 22.442], [-0.416, 5.766, 22.457], [-2.934, 7.545, 22.417], [2.123, 3.964, 22.46], [-0.781, 7.944, 23.465], [-3.306, 9.71, 23.452], [1.747, 6.129, 23.484], [-1.411, 4.343, 24.195], [-3.945, 6.138, 24.172], [1.119, 2.509, 24.189], [-3.562, 3.97, 25.177], [-6.11, 5.73, 25.162], [-1.061, 2.155, 25.222], [-0.114, 6.226, 25.222], [-2.63, 8.012, 25.183], [2.456, 4.38, 25.206], [-2.272, 5.869, 26.24], [-4.793, 7.602, 26.229], [0.289, 4.054, 26.238]]}}], "notes_on_the_results": {"notes": ["in cell 4 the two interfaces together are rich in the semiconductor's anions, as the search could choose among a face's endings and add atoms; a real contact with fewer to draw on could have another barrier", "the search could add or remove atoms at the chemical potentials given, as if from a reservoir, and the interface energy includes what that gained; had the two crystals been their only source, with pure elements left over, the same cells would give 2.23 J/m², or less if those elements reacted in turn", "the learned potential has this contact's own cell up to 5% from r²SCAN's, so its choice of cells, and the strain energy that the interface energy rests on, are less sure", "the calculated gap is 0.2 to 0.4 eV narrower than the measured one"]}, "run_times": ["structure search with the learned potential PET-MAD, 8 runs (156 to 260 atoms): 751 to 1,231 s each on 16 vCPUs (AMD EPYC, Intel Xeon).", "r²SCAN relaxation in our DFT code, 2 runs (250 to 260 atoms): 385 to 755 s each on 60 vCPUs (Intel Xeon).", "r²SCAN single point in our DFT code (250 atoms): 820 s on 60 vCPUs (AMD EPYC).", "r²SCAN single point in our DFT code, 2 runs (208 to 260 atoms): 183 to 324 s each on 60 vCPUs (AMD EPYC, Intel Xeon).", "r²SCAN relaxation in our DFT code, 2 runs (156 to 208 atoms): 361 to 672 s each on 16 vCPUs (AMD EPYC).", "r²SCAN single point in our DFT code (156 atoms): 234 s on 16 vCPUs (Intel Xeon)."]}